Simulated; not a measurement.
{"formula": "NaAg3VSe4", "space_group": "P-43m", "property": "magnetic ground state among collinear orders", "method": {"name": "r²SCAN+rVV10", "program": "dft", "known_error": "On metals of V to Ni other than oxides and halides in our tests, it told rightly whether a magnet has a net moment or is an antiferromagnet in 82 of 96, made strong magnets' net moments 14% too large on average, and gave moments to 13 of 22 that have no magnetic order. Its competing phases and elements may have used any of our builds. Put on one zero, their energies agreed within 0.13 meV per atom in nine of ten, but about one magnetic run in fifty ended in another state."}, "notes": ["The moments are spins alone, and a site's is that within a sphere whose radius is about 0.4 of its atom's shortest bond.", "The polarisation is averaged over about 0.1 eV.", "r²SCAN+rVV10 can give a metal moments that are too large, or that the real one lacks, and can choose the wrong order."], "caution": "Some of these results are doubtful; see the notes after them.", "structure": {"cell": {"a": 6.184}, "sites": [["Na", "1a", 0, 0, 0], ["Ag", "3c", 0, 0.5, 0.5], ["V", "1b", 0.5, 0.5, 0.5], ["Se", "4e", 0.2743, 0.2743, 0.2743]], "relaxed_in": "r²SCAN+rVV10", "starting_structure": "a calculated one, made by putting other elements into a structure from the Materials Project or the Crystallography Open Database and relaxing it with the learned potential PET-OMat"}, "values": {"magnetic_order": "ferromagnetic", "kind_of_order_is_decided_in_this_method": false, "net_moment_μB_per_formula_unit": 1.0, "magnetisation_T": 0.049, "site_moments_μB": {"V": 1.22, "Se": -0.05}, "spin_polarisation_at_fermi_level_percent": 100, "whole_band_gap_of_the_insulating_spin_eV": 1.61, "list_of_orders": [{"order": "parallel spins", "energy_meV_per_magnetic_atom": 0}, {"order": "spins opposed in 1/3 of the V–V pairs at 6.18 Å", "energy_meV_per_magnetic_atom": 11.9}, {"order": "spins opposed in half of the V–V pairs at 6.18 Å", "energy_meV_per_magnetic_atom": 18.3}, {"order": "spins opposed in 2/3 of the V–V pairs at 6.18 Å", "energy_meV_per_magnetic_atom": 30}, {"order": "spins opposed in all of the V–V pairs at 6.18 Å", "energy_meV_per_magnetic_atom": 77}]}, "ground_state": {"method": "r²SCAN+rVV10", "program": "dft", "energy_above_hull_meV_per_atom": 85}, "notes_on_the_results": {"notes": ["By their coarse meshes of k-points, the list's energies can be several meV off.", "The magnetic order is undecided, since the lowest states are too close to rank with confidence. One of them has opposed spins and no net moment, and the values are for another.", "This is the lowest state found from ten collinear starts. The list's distances and energies, per V, are from rougher runs with fewer k-points, on the structure relaxed from parallel spins. With the two compared states relaxed and with the full k-points, the best other state lies 1.0 meV per V higher. The list leaves out the state without moments, which lies at +488.", "The best other state, which lay at +11.9 meV per V in the rougher runs, has relaxed into a structure that differs from the ground state's by a strain of up to 1.9%. A start with parallel spins that is relaxed from there reaches no clearly lower form.", "The V ions lie on a symmetry axis and, by a rough count from the net moment, may have their d level partly filled. Uniform strains that split it led to no clearly lower state, but no run started from a Jahn–Teller distortion that alternates from ion to ion. So r²SCAN+rVV10 could have missed a gap that needs such a distortion, or an order of the orbitals or charges.", "It is a half-metal, with its gap in the minority spin."]}}